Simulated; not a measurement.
{"formula": "CuV2O6", "space_group": "C2/m", "property": "magnetic ordering temperature, exchange couplings and magnons", "method": {"name": "r²SCAN+U (U = 3 eV on Cu and 1 eV on V) fit to collinear orders' energies, with a classical Monte Carlo", "program": "The DFT code and UppASD 6.0.2", "known_error": "Our tests had too few crystals with such spins to give its error."}, "notes": ["The couplings are from the energies of collinear orders, with the relaxed crystal held. 20 runs were made, in cells of up to 36 atoms. The k-meshes have 24 to 60 points.", "The magnons are from linear spin-wave theory without anisotropy.", "Without a U, this fit gave KCuF₃ five times its measured temperature, so with spins on Cu its temperatures may be far too high.", "The Curie–Weiss temperature is much rougher than an ordering temperature, and can have the wrong sign where couplings compete.", "A coupling's neighbours are the number of such pairs that an atom of its first site has, on average.", "With the same couplings, quantum spins S would have mean-field and Curie–Weiss temperatures (S + 1)/S times as large as these classical ones.", "With a U the couplings and magnons may still be too strong. Classical spins order too low, which can hide that in the temperature.", "The remaining notes are on the crystal's structure and ground state.", "In our tests on ten oxides and oxychlorides of divalent Cu, the gap in r²SCAN with a U missed measured ones by 0.4 eV on average, and was from 1.0 too narrow to 0.4 too wide.", "r²SCAN+U can choose the wrong magnetic order, or give one to a crystal that really has none."], "values": {"neel_temperature_K": 10, "mean_field_temperature_K": 14, "curie_weiss_temperature_K": -5.3, "model_keeps_the_order": true, "magnon_bandwidth_meV": 10.0, "fastest_magnon_speed_km_per_s": 4.2, "slowest_magnon_speed_km_per_s": 1.7, "mean_spins_with_what_they_induce_μB": {"Cu": 1.0}, "chief_couplings": [{"pair": "Cu–Cu", "distance_Å": 3.51, "neighbours": 2, "spins": "parallel", "J_meV": 0.63}, {"pair": "Cu–Cu", "distance_Å": 4.92, "neighbours": 4, "spins": "opposed", "J_meV": -0.2}, {"pair": "Cu–Cu", "distance_Å": 6.5, "neighbours": 2, "spins": "opposed", "J_meV": -0.84}, {"pair": "Cu–Cu", "distance_Å": 6.83, "neighbours": 4, "spins": "parallel", "J_meV": -0.02}, {"pair": "Cu–Cu", "distance_Å": 6.99, "neighbours": 4, "spins": "opposed", "J_meV": 0.01}, {"pair": "Cu–Cu", "distance_Å": 7.39, "neighbours": 4, "spins": "opposed", "J_meV": -0.02}]}, "measured": ["Measured on CuV2O6 (α, P-1): Néel temperature 22.4 K.", "Measured on CuV2O6 (P-1): Néel temperature 22.6 K (for Cu, of the Cu moments, by nuclear magnetic resonance, on a powder)."], "structure": {"cell": {"a": 9.199, "b": 3.511, "c": 6.501, "beta": 109.41}, "sites": [["Cu", "2a", 0, 0, 0], ["V", "4i", 0.1968, 0, 0.6624], ["O", "4i", 0.035, 0, 0.73], ["O", "4i", 0.3042, 0, 0.4291], ["O", "4i", 0.3444, 0, 0.8917]], "relaxed_in": "r²SCAN+U (U = 3 eV on Cu and 1 eV on V)", "starting_structure": "a calculated one from the Alexandria database"}, "ground_state": {"method": "r²SCAN+U", "program": "dft", "energy_above_hull_meV_per_atom": 1, "magnetic_order": "antiferromagnetic"}, "notes_on_the_results": {"notes": ["They are fitted to E = −Σ J e·e over pairs of unit vectors, so a positive J favours parallel spins. There are 7 couplings, out to 7.4 Å, which take in those of longer bonds. Of the couplings, 1 is too small to tell from none, and taken as none. The fit misses the energies by 0.01 meV per spin, where those energies span 3.3 meV per spin.", "All of one atom's couplings add up to: Cu +3.74 meV. In such a sum each counts as positive where it favours this order. In the model, parallel spins lie 2.6 meV per spin above this order, with the structure held.", "In the model this order is stable against every small turn, so no spiral, canting or other order lies lower."]}, "run_times": {"this_property": ["r²SCAN+U single point, 6 runs (18 atoms, spin-polarised): from 18 s to 21 s (both of those: 48 k-points) on 4 vCPUs (AMD EPYC), summing to 1.9 min.", "r²SCAN+U single point, 14 runs (spin-polarised): from 11 s (18 atoms, 60 k-points) to 33 s (36 atoms, 30 k-points) on 16 vCPUs (AMD EPYC), summing to 4.7 min.", "UppASD, classical Heisenberg Monte Carlo temperature scan with the model's ground state and spin waves (2 spins and 20 couplings per cell, supercells of some thousands of spins): 26 s on 16 vCPUs (AMD EPYC).", "Together these used 90 vCPU-minutes."]}}